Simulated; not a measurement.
{"formula": "ScZr2Pd9", "space_group": "P4/mmm", "property": "electric field gradients and quadrupole couplings", "method": {"name": "r²SCAN", "program": "dft", "known_error": "In our tests on 74 crystals, 83 quadrupole couplings of various elements lay typically 10% from the measured ones, and within 25% four times in five, though small ones can be far off."}, "caution": "Some of these results are doubtful; see the notes after them.", "values": {"sites": null}, "structure": {"cell": {"a": 3.988, "c": 11.965}, "sites": [["Sc", "1a", 0, 0, 0], ["Zr", "2g", 0, 0, 0.33], ["Pd", "1c", 0.5, 0.5, 0], ["Pd", "2e", 0, 0.5, 0.5], ["Pd", "2h", 0.5, 0.5, 0.334], ["Pd", "4i", 0, 0.5, 0.1673]], "relaxed_in": "r²SCAN", "starting_structure": "a calculated one from the Alexandria database"}, "ground_state": {"method": "r²SCAN", "program": "dft", "energy_above_hull_meV_per_atom": 0, "magnetic_order": "none"}, "notes_on_the_results": {"notes": ["The gradients are for atoms at rest. Vzz is the tensor's principal value of largest size, in 10²¹ V/m², and η its asymmetry. C_Q is the size of eQVzz/h, for ⁴⁵Sc, which has spin 7/2 and Q = −220 mb (Stone, IAEA, INDC(NDS)-0833, 2021). A site's number counts its element's sites in the structure's order. None is given as a value, since a gradient at Sc didn't settle.", "The gradient at Sc didn't settle, since its Vzz of about +0.16 changes by 0.04 on a coarser mesh of k-points.", "Vzz at other sites: Zr −0.04, Pd1 −8.50, Pd2 −9.12, Pd3 −9.73, Pd4 −9.67. Vzz at Zr is unsure, since it changes much with the k-points.", "At another element's site that isn't called unsure, a coarser mesh of k-points may change the gradient by up to a quarter, or by 0.04 × 10²¹ V/m² where it is small."]}, "run_times": {"this_property": ["r²SCAN single point with electric field gradients (12 atoms, 968 k-points): 11 s on 16 vCPUs (AMD EPYC).", "r²SCAN single point with electric field gradients (12 atoms, 486 k-points): 23 s on 4 vCPUs (AMD EPYC).", "Together these used 4.5 vCPU-minutes."]}}